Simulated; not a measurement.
{"formula": "InAlAs2", "space_group": "R3m", "property": "infrared spectrum", "method": {"name": "r²SCAN+rVV10, from the harmonic vibrations at Γ and the Born charges, with the response to a field in r²SCAN", "program": "dft", "known_error": "In our tests of r²SCAN on 200 measured infrared and Raman lines of 41 crystals, half of the frequencies were within 1.6% and nine in ten within 7%, soft ones worst, but no intensity was compared with a measurement."}, "notes": ["By symmetry, the optical modes are 3A1 + 3E, seen in both Raman and infrared spectra.", "Only a few kinds of bond are examined in naming a mode's motion, so it may also stretch others.", "The lines are at their harmonic, transverse frequencies. Stability away from Γ wasn't calculated. Intensities are areas, averaged over directions and for a mole of the formula as it's written. A relative one has the largest as 100. Brackets give the direction of the field that is absorbed. Only the main shares of the kinetic energy are given."], "caution": "The crystal's structure or ground state is in some doubt; see the notes after the results.", "values": {"infrared_active_lines": 6, "strongest_line_cm-1": 328, "its_intensity_km_per_mol": 517, "total_intensity_km_per_mol": 1119, "highest_polar_longitudinal_frequency_cm-1": 378, "lines": [{"frequency_cm-1": 57, "symmetry": "E (⊥ c)", "relative_intensity": 0, "raman_active": true, "kinetic_energy": "As 60%, In 24%, Al 17%"}, {"frequency_cm-1": 194, "symmetry": "A1 (∥ c)", "relative_intensity": 9, "raman_active": true, "kinetic_energy": "As 54%, In 39%"}, {"frequency_cm-1": 211, "symmetry": "A1 (∥ c)", "relative_intensity": 9, "raman_active": true, "kinetic_energy": "As 78%, In 22%", "motion": "stretches In–As"}, {"frequency_cm-1": 228, "symmetry": "E (⊥ c)", "relative_intensity": 41, "raman_active": true, "kinetic_energy": "As 63%, In 37%", "motion": "stretches In–As"}, {"frequency_cm-1": 328, "symmetry": "E (⊥ c)", "relative_intensity": 100, "raman_active": true, "kinetic_energy": "Al 74%, As 26%", "motion": "stretches Al–As"}, {"frequency_cm-1": 357, "symmetry": "A1 (∥ c)", "relative_intensity": 57, "raman_active": true, "kinetic_energy": "Al 84%, As 16%", "motion": "stretches Al–As"}]}, "structure": {"cell": {"a": 4.149, "c": 20.368}, "sites": [["In", "3a", 0, 0, 0], ["Al", "3a", 0, 0, 0.4989], ["As", "3a", 0, 0, 0.1293], ["As", "3a", 0, 0, 0.6186]], "relaxed_in": "r²SCAN+rVV10", "starting_structure": "a guess, made by putting other elements into another crystal's structure, and relaxing or resizing it with learned potentials"}, "ground_state": {"method": "r²SCAN+rVV10", "program": "dft", "energy_above_hull_meV_per_atom": 25, "magnetic_order": "none"}, "notes_on_the_results": {"notes": ["The Born charges, as means over directions and each element's atoms, are 2.45 for In, 2.22 for Al and −2.34 for As.", "The remaining notes are on the crystal's structure and ground state.", "The crystal lies 25 meV per atom above another structure of this formula, one from Alexandria in space group I-42d.", "At its size, the gap in r²SCAN+rVV10 is typically 20 to 40% too narrow, by our tests, and can be under half the real one."]}, "run_times": {"this_property": ["r²SCAN+rVV10 finite-difference Γ-point phonons with their ground state (4 atoms, 256 k-points): 21 s on 16 vCPUs (AMD EPYC).", "r²SCAN DFPT permittivity and Born charges with their ground state (4 atoms, 256 k-points, 1,372-point k-mesh for the density and further k-points of its own for the field's response): 79 s on 4 vCPUs (AMD EPYC).", "Together these used 11 vCPU-minutes."]}}